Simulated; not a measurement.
{"formula": "TlIn3F10", "space_group": "Pmma", "property": "refractive index and optical absorption", "method": {"name": "r²SCAN by independent particles, moved to HSE06's gap, without excitons, local fields, phonons or spin–orbit coupling", "program": "dft", "known_error": "In our tests on 54 crystals with direct gaps over 1.2 eV, it missed the refractive index measured below the gap by 3% on average, while Abbe numbers were about a quarter too high, and absorption near the edge was often only half the measured."}, "notes": ["If p, d or f levels of Tl form a band edge, spin–orbit coupling mixes them, which can brighten a weak or forbidden transition, though not one that parity forbids, and can shrink the spread between polarisations.", "The onsets rest on HSE06's gap, which is too narrow in such halides, and leave out excitons, which lower a real edge and so take back part of that error. In our tests on five, that gap lay from 1.5 eV under the measured edge of absorption to 0.3 above it.", "In our tests on five halides of Tl or Pb, HSE06's gap with the coupling was 0.4 to 1.0 eV narrower than the measured one.", "The remaining notes are on the crystal's structure and ground state.", "Without spin–orbit coupling, the gap in r²SCAN of a halide of Tl or Pb is typically about 10% too narrow."], "structure": {"cell": {"a": 7.984, "b": 7.806, "c": 6.648}, "sites": [["Tl", "2e", 0.25, 0, 0.0098], ["In", "2b", 0, 0.5, 0], ["In", "4h", 0, 0.2302, 0.5], ["F", "2d", 0, 0.5, 0.5], ["F", "2f", 0.25, 0.5, 0.9034], ["F", "4i", 0.0425, 0, 0.3242], ["F", "4k", 0.25, 0.2181, 0.5869], ["F", "8l", 0.0608, 0.3017, 0.1948]], "relaxed_in": "r²SCAN", "starting_structure": "a calculated one from the Materials Cloud three-dimensional crystals database, as copied in the data set Massive Atomic Diversity"}, "values": {"refractive_index_at_long_wavelengths": 1.6, "electronic_permittivity": 2.55, "refractive_index_at_589_nm": 1.62, "birefringence_at_long_wavelengths": 0.002, "birefringence_at_589_nm": 0.001, "abbe_number": 45, "onset_of_direct_absorption_at_1_per_μm_eV": 5.32, "onset_above_band_gap_eV": 0.33, "onset_of_direct_absorption_at_10_per_μm_eV": 5.75, "direct_absorption_at_589_nm_per_μm": 0, "efficiency_of_an_ideal_solar_cell_0.5_μm_thick_by_direct_absorption_percent": 0.0}, "ground_state": {"method": "r²SCAN", "program": "dft", "energy_above_hull_meV_per_atom": 0, "magnetic_order": "none"}, "notes_on_the_results": {"notes": ["Every transition is moved up by 0.73 eV, which makes the least direct gap 5.00 eV, as in HSE06. That is also its band gap.", "The transition across r²SCAN's least direct gap, at Γ, is weak: its Kane energy 2|p|²/m is 0.03 eV, as a mean over polarisations (0.00 along a, 0.00 along b and 0.08 along c). The first transition at that point whose mean Kane energy is 1 eV or more lies 1.16 eV higher.", "Direct absorption that is under 1 per μm, but can still matter in a thick piece, begins at the least direct gap of 5.00 eV.", "Some polarisation reaches 1 per μm at 5.17 eV, and at 5.71 eV all of them do, a spread of 0.54 eV. By axis, it is first reached at 5.71 eV along a, 5.64 eV along b and 5.17 eV along c.", "Up to 12 eV, the mean ε₂, smoothed by 0.1 eV, has peaks of 0.78 at 5.8 eV, 2.2 at 8.2 eV and 3.3 at 9.1 eV."]}, "run_times": {"this_property": ["HSE06 single point with band energies (28 atoms, 3×3×3 k-mesh, bands at 7 k-points): 39 s on 16 vCPUs (AMD EPYC).", "r²SCAN single point with independent-particle optics, 2 runs (28 atoms, 48 k-points): 43 s (1 k-point for the optics, 50 empty bands) and 15 min (87 empty bands, k·p interpolation between the k-points) on 4 vCPUs (AMD EPYC).", "Together these used 73 vCPU-minutes."]}}